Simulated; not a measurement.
{"formula": "Co4SnS8", "space_group": "F-43m", "property": "infrared spectrum", "method": {"name": "r²SCAN, from the harmonic vibrations at Γ and the Born charges", "program": "dft", "known_error": "In our tests of r²SCAN on 200 measured infrared and Raman lines of 41 crystals, half of the frequencies were within 1.6% and nine in ten within 7%, soft ones worst, but no intensity was compared with a measurement."}, "notes": ["By symmetry, the optical modes are 3A1 + 3E, seen in Raman spectra alone; 6T2, seen in both Raman and infrared spectra; and 3T1, seen in neither.", "Only a few kinds of bond are examined in naming a mode's motion, so it may also stretch others.", "The lines are at their harmonic, transverse frequencies. Stability away from Γ wasn't calculated. Intensities are areas, averaged over directions and for a mole of the formula as it's written. A relative one has the largest as 100, and is null where symmetry forbids the line. Only the main shares of the kinetic energy are given.", "The values leave out spin–orbit coupling."], "values": {"infrared_active_lines": 6, "strongest_line_cm-1": 299, "its_intensity_km_per_mol": 436, "total_intensity_km_per_mol": 830, "highest_polar_longitudinal_frequency_cm-1": 387, "lines": [{"frequency_cm-1": 119, "symmetry": "T2", "relative_intensity": 8, "raman_active": true, "kinetic_energy": "Sn 63%, S 22%, Co 15%"}, {"frequency_cm-1": 149, "symmetry": "T1", "relative_intensity": null, "raman_active": false, "kinetic_energy": "Co 59%, S 41%"}, {"frequency_cm-1": 218, "symmetry": "T2", "relative_intensity": 0, "raman_active": true, "kinetic_energy": "S 50%, Co 50%"}, {"frequency_cm-1": 225, "symmetry": "T1", "relative_intensity": null, "raman_active": false, "kinetic_energy": "S 97%", "motion": "stretches Co–S"}, {"frequency_cm-1": 238, "symmetry": "E", "relative_intensity": null, "raman_active": true, "kinetic_energy": "Co 58%, S 42%"}, {"frequency_cm-1": 266, "symmetry": "E", "relative_intensity": null, "raman_active": true, "kinetic_energy": "S 85%"}, {"frequency_cm-1": 299, "symmetry": "T2", "relative_intensity": 100, "raman_active": true, "kinetic_energy": "S 76%, Co 20%", "motion": "stretches Co–S"}, {"frequency_cm-1": 315, "symmetry": "A1", "relative_intensity": null, "raman_active": true, "kinetic_energy": "Co 95%", "motion": "stretches Co–S"}, {"frequency_cm-1": 335, "symmetry": "A1", "relative_intensity": null, "raman_active": true, "kinetic_energy": "S 100%"}, {"frequency_cm-1": 338, "symmetry": "E", "relative_intensity": null, "raman_active": true, "kinetic_energy": "S 73%, Co 27%", "motion": "stretches Co–S"}, {"frequency_cm-1": 340, "symmetry": "T2", "relative_intensity": 14, "raman_active": true, "kinetic_energy": "S 60%, Co 39%", "motion": "stretches Co–S"}, {"frequency_cm-1": 344, "symmetry": "T1", "relative_intensity": null, "raman_active": false, "kinetic_energy": "S 62%, Co 38%", "motion": "stretches Co–S"}, {"frequency_cm-1": 360, "symmetry": "T2", "relative_intensity": 8, "raman_active": true, "kinetic_energy": "S 70%, Co 26%", "motion": "stretches Co–S"}, {"frequency_cm-1": 385, "symmetry": "T2", "relative_intensity": 60, "raman_active": true, "kinetic_energy": "S 80%"}, {"frequency_cm-1": 415, "symmetry": "A1", "relative_intensity": null, "raman_active": true, "kinetic_energy": "S 95%"}]}, "structure": {"cell": {"a": 9.742}, "sites": [["Co", "16e", 0.3808, 0.3808, 0.3808], ["Sn", "4a", 0, 0, 0], ["S", "16e", 0.1429, 0.1429, 0.1429], ["S", "16e", 0.6075, 0.6075, 0.6075]], "relaxed_in": "r²SCAN", "starting_structure": "a calculated one from the Alexandria database"}, "ground_state": {"method": "r²SCAN", "program": "dft", "energy_above_hull_meV_per_atom": 48, "magnetic_order": "none"}, "notes_on_the_results": {"notes": ["The Born charges, as means over directions and each element's atoms, are 0.54 for Co, 2.65 for Sn and −0.60 for S. A line's dipole needn't follow from the mean Born charges, since their principal values run from −0.09 to 1.80 for Co and from −1.01 to 0.38 for S. A flat surface's strongest phonon polariton, at which the permittivity is −1, lies at 303 cm⁻¹.", "The remaining notes are on the crystal's structure and ground state.", "At its size, the gap in r²SCAN is typically 20 to 40% too narrow, by our tests, and can be under half the real one."]}, "run_times": {"this_property": ["r²SCAN DFPT Γ-point phonons, permittivity and Born charges with their ground state (13 atoms, 5×5×5 k-mesh, further k-points of its own for the field's response): 40 s on 16 vCPUs (AMD EPYC)."]}}